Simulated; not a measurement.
{"formula": "Nd2Ti2O5S2", "space_group": "I4/mmm", "property": "refractive index and optical absorption", "method": {"name": "r²SCAN by independent particles, moved to HSE06's gap, without excitons, local fields, phonons or spin–orbit coupling", "program": "our DFT code"}, "notes": ["The 4f electrons of Nd are held in the core, so every transition from or to them is missing, and the real crystal can absorb light below these onsets.", "The onsets share the error of HSE06's gap. In our tests on 25 oxides of early transition metals to which it gave 2 to 4 eV, HSE06 missed the measured gap, mostly an edge of absorption, by 0.4 eV on average, and was usually too wide.", "The remaining notes are on the crystal's structure and ground state.", "Nd is calculated as trivalent, with its 4f electrons held in the core, so their moment and levels are left out. Its PAW file is pslibrary's, regenerated with an added f projector that was set by agreement with VASP.", "The gap in r²SCAN is typically 20 to 30% too narrow, by our tests."], "caution": "Some of these results are doubtful; see the notes after them.", "values": {"refractive_index_at_long_wavelengths": 2.39, "electronic_permittivity": 5.69, "refractive_index_at_589_nm": 2.51, "refractive_index_at_589_nm_by_polarisation": {"across c": 2.5, "along c": 2.53}, "birefringence_at_long_wavelengths": 0.013, "birefringence_at_589_nm": 0.024, "abbe_number": null, "onset_of_direct_absorption_at_1_per_μm_eV": 2.81, "onset_above_band_gap_eV": 0.79, "onset_of_direct_absorption_at_10_per_μm_eV": 3.75, "direct_absorption_at_589_nm_per_μm": 0.013, "efficiency_of_an_ideal_solar_cell_0.5_μm_thick_by_direct_absorption_percent": 5.2}, "structure": {"cell": {"a": 3.847, "c": 23.306}, "sites": [["Nd", "4e", 0, 0, 0.3349], ["Ti", "4e", 0, 0, 0.0769], ["O", "2a", 0, 0, 0], ["O", "8g", 0, 0.5, 0.0958], ["S", "4e", 0, 0, 0.2032]], "relaxed_in": "r²SCAN", "starting_structure": "a measured one from the Crystallography Open Database"}, "ground_state": {"method": "r²SCAN", "program": "our DFT code", "energy_above_hull_meV_per_atom": 0, "magnetic_order_without_4f_moments": "none"}, "notes_on_the_results": {"notes": ["Every transition is moved up by 0.82 eV, which makes the least direct gap 2.03 eV, as in HSE06. That is also its band gap.", "The transition across r²SCAN's least direct gap, at Γ, is forbidden or nearly so: its Kane energy 2|p|²/m is under 0.01 eV. The first transition at that point whose mean Kane energy is 1 eV or more lies 1.85 eV higher.", "Direct absorption that is under 1 per μm, but can still matter in a thick piece, begins at the least direct gap of 2.03 eV.", "The polarisations' onsets lie close together: their spread, from where one reaches 1 per μm to where all do, is 0.03 eV.", "Up to 9 eV, the mean ε₂, smoothed, has peaks of 6.0 at 5.2 eV, 7.3 at 6.0 eV, 7.8 at 7.5 eV and 8.5 at 8.2 eV.", "Light of 589 nm lies above the direct gap, so the index there is the real part of a complex one, which we haven't tested and which can change fast with the wavelength. The mean index rises by 0.1118 from 656 to 486 nm, for an Abbe number of 13.5, which doesn't count, since the crystal absorbs at or near those wavelengths.", "Sunlight (AM1.5G) offers 14.0 mA/cm² above the band gap of 2.03 eV, of which a film 500 nm thick on a mirror, with no reflection at its front, absorbs 3.3. With only the radiative loss of a perfect absorber with that gap, a film's efficiency would be 5.2%."], "on_the_method": {"known_error": "We have no test with 4f electrons held in the core, and in our tests on 54 other crystals with direct gaps over 1.2 eV, it missed the refractive index measured below the gap by 3% on average."}}, "run_times": {"this_property": ["Our DFT code, HSE06 single point with band energies (11 atoms, 147 k-points, bands at 2 k-points): 1.7 min on 16 vCPUs (AMD EPYC).", "Our DFT code, r²SCAN single point with independent-particle optics, 2 runs (11 atoms, 100 k-points): 8 s (1 k-point for the optics, 36 empty bands) and 1.8 min (57 empty bands) on 4 vCPUs (AMD EPYC).", "Together these used 35 vCPU-minutes."]}}